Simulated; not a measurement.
{"material": "amorphous Si₆₈Sr₃₂ oxynitride with 68% N", "family": "silicate glasses and oxynitrides", "design": {"base": "Si", "second": "Sr", "second_percent": 32, "third": null, "third_percent": 0, "fourth": null, "fourth_percent": 0, "nitrogen": 68}, "nominal_atomic_percent": {"N": 37.83, "O": 17.8, "Si": 30.17, "Sr": 14.2}, "method": "One cell of this glass, which learned potentials quenched from the melt and DFT then relaxed. One cell's values scatter about the glass's. Springs kept the hot anions from pairing. So fast a quench leaves more disorder than a real glass has, and the composition may really crystallise or unmix. VASP then calculated the cells in r²SCAN+rVV10 at one k-point, without spin. A cell counts as relaxed if no force is over 0.15 eV/Å. A learned potential proposes how the ions follow a strain or a field, and directions in which it slides are pinned. That can leave one cell's modulus a fifth too high. The moduli are Voigt's averages, an upper bound. Neighbours are counted within 1.32 times the cation's usual distance to its three nearest anions, and their means are over the cations. The mean bond length averages each kind of bond's median. The formation energy is from the elements' crystals and molecules, whose runs had their own cutoff and k-meshes, with no correction. The electrons' responses are plain r²SCAN's. The spectrum is of independent electrons on a finer mesh, with the empty bands raised by HSE06's shift. Tauc's line is fitted where α is 30,000 to 200,000 per cm, and no gap is given where it ends well below the cells' lowest transitions. The index is at 633 nm, from ε∞ in a finite field, with that spectrum's dispersion.", "check_against_measurements": {"summary": "Against measurements on dense films and bulk glasses of oxides and oxynitrides, this method's mean error, and its root-mean-square error in a change, were: density 1% low and 5% (45 cases); Young's modulus 18% low and 21% (29 cases); index 1% high and 3% (34 cases); dielectric constant κ 3% low and 37% (76 cases); Tauc gap 13% low and 23% (31 cases, and 1 with no value). Over amorphous materials of all sorts, they were 1% high and 2% for 50 bond lengths, and 1% high and 13% for 53 coordination numbers. No formation energy or thermal conductivity was compared.", "properties": {"density": {"bar": "met", "least_change_taken_as_resolved": "12%"}, "Young's modulus": {"bar": "missed, with an error in a change of 21% (23% among films), against a bar of 11% and 64% for predicting no change", "least_change_taken_as_resolved": "26%"}, "refractive index": {"bar": "missed, with an error in a change of 4.1% among films, against a bar of 3.5% and 19% for predicting no change", "least_change_taken_as_resolved": "7%"}, "dielectric constant κ": {"bar": "missed, with an error in a change of 37% (45% among films), against a bar of 15% and 90% for predicting no change", "least_change_taken_as_resolved": "45%"}, "Tauc gap": {"bar": "missed, with an error in a change of 23%, against a bar of 9% and 39% for predicting no change", "least_change_taken_as_resolved": "26%"}, "mean bond length": {"bar": "missed, with an error in a change of 2.7% among films, against a bar of 2% and 22% for predicting no change", "least_change_taken_as_resolved": "4%"}, "mean coordination number": {"bar": "missed, with an error in a change of 13% (15% among films), against a bar of 10% and 69% for predicting no change", "least_change_taken_as_resolved": "17%"}}}, "atoms_in_the_cell": {"N": 38, "O": 19, "Si": 31, "Sr": 14}, "density_g_per_cm3": 3.516, "youngs_modulus_gpa": 119.454, "mean_coordination": 4.822, "mean_bond_length_angstrom": 2.138, "formation_energy_ev_per_atom": -1.841, "static_dielectric_constant": 10.121, "refractive_index": 1.899, "tauc_gap_ev": 4.436, "bulk_modulus_gpa": 80.682, "shear_modulus_gpa": 47.658, "electronic_dielectric_constant": 3.501, "hse06_gap_between_levels_at_gamma_ev": 3.976, "failures": [], "structure_from_the_learned_potential": {"cubic_cell_side_angstrom": 11.155, "positions_angstrom": {"N": [[3.21, 6.0, 8.706], [0.088, 9.441, 0.67], [0.689, 7.173, 4.699], [6.141, 10.978, 2.668], [5.057, 3.875, 4.668], [1.774, 7.977, 9.813], [3.254, 6.119, 5.101], [5.943, 5.256, 9.148], [9.267, 10.999, 10.302], [8.077, 9.907, 5.46], [5.376, 9.176, 4.719], [5.743, 2.695, 1.997], [7.159, 0.952, 0.515], [2.593, 7.635, 2.699], [3.525, 0.029, 3.637], [10.097, 9.373, 3.571], [7.576, 9.252, 0.615], [2.877, 10.757, 7.693], [9.32, 7.579, 5.234], [1.324, 3.294, 9.014], [0.998, 10.622, 9.874], [10.99, 9.68, 6.184], [9.92, 5.064, 4.135], [5.823, 0.484, 5.478], [10.655, 3.123, 2.312], [3.07, 2.571, 2.904], [10.69, 6.034, 6.962], [3.161, 1.272, 10.035], [4.364, 3.609, 7.462], [9.813, 5.944, 9.682], [5.896, 6.269, 3.839], [7.44, 8.413, 3.127], [10.219, 3.387, 10.707], [1.739, 3.305, 0.585], [1.418, 5.073, 2.95], [2.875, 2.159, 5.597], [4.655, 8.425, 9.305], [5.204, 8.421, 1.995]], "O": [[10.442, 5.59, 1.242], [7.775, 1.604, 8.487], [1.092, 0.887, 4.057], [0.021, 1.052, 0.753], [5.629, 6.181, 6.539], [9.122, 10.524, 7.808], [8.005, 4.989, 0.517], [6.731, 10.285, 9.53], [10.511, 1.441, 8.658], [3.714, 6.981, 0.183], [3.903, 4.669, 2.067], [7.086, 7.652, 8.471], [9.674, 0.935, 5.747], [3.881, 3.808, 10.113], [7.88, 1.937, 3.281], [2.864, 9.448, 0.731], [9.884, 3.741, 8.018], [8.055, 5.439, 7.44], [5.885, 9.65, 7.281]], "Si": [[4.906, 5.689, 5.05], [8.61, 8.781, 4.275], [3.599, 8.046, 1.477], [6.097, 8.963, 8.756], [4.133, 3.139, 5.92], [0.062, 2.713, 0.824], [7.66, 10.686, 10.906], [6.829, 1.378, 2.145], [4.372, 4.733, 8.778], [5.837, 7.889, 3.59], [2.624, 1.404, 4.077], [4.602, 3.428, 2.956], [3.393, 7.399, 9.671], [10.831, 2.998, 9.114], [1.496, 9.236, 10.865], [6.636, 9.457, 1.968], [2.525, 2.846, 10.156], [6.439, 10.073, 5.804], [2.369, 0.102, 9.133], [9.052, 0.669, 8.798], [10.84, 10.88, 10.981], [9.498, 10.546, 6.209], [10.342, 6.229, 5.285], [10.889, 4.686, 2.82], [5.081, 10.864, 4.09], [2.111, 6.51, 3.847], [6.63, 6.113, 7.869], [2.401, 3.933, 2.107], [10.812, 8.544, 4.943], [9.53, 4.995, 11.074], [9.598, 5.37, 8.055]], "Sr": [[10.016, 0.895, 3.235], [3.554, 8.501, 6.661], [5.002, 0.866, 7.986], [1.789, 4.897, 6.907], [4.068, 0.686, 1.163], [10.64, 8.358, 8.387], [7.654, 4.506, 2.995], [7.692, 2.265, 5.856], [6.258, 6.831, 11.125], [9.578, 7.956, 1.53], [1.442, 9.824, 2.917], [6.846, 3.137, 10.45], [0.945, 0.881, 6.546], [1.287, 5.645, 10.597]]}}, "structure_relaxed_by_dft": {"cubic_cell_side_angstrom": 11.148, "positions_angstrom": {"N": [[3.195, 5.993, 8.694], [0.073, 9.418, 0.648], [0.694, 7.162, 4.697], [6.127, 10.978, 2.66], [5.062, 3.875, 4.66], [1.772, 7.963, 9.793], [3.253, 6.098, 5.103], [5.937, 5.269, 9.138], [9.262, 11.004, 10.289], [8.066, 9.881, 5.455], [5.363, 9.165, 4.715], [5.744, 2.699, 1.986], [7.161, 0.969, 0.518], [2.584, 7.649, 2.708], [3.51, 0.024, 3.64], [10.085, 9.377, 3.557], [7.58, 9.261, 0.608], [2.874, 10.728, 7.683], [9.31, 7.544, 5.17], [1.349, 3.271, 9.0], [1.001, 10.618, 9.857], [10.968, 9.656, 6.176], [9.956, 4.996, 4.194], [5.81, 0.48, 5.477], [10.672, 3.113, 2.312], [3.073, 2.58, 2.91], [10.686, 6.082, 6.989], [3.187, 1.264, 10.027], [4.371, 3.615, 7.449], [9.796, 5.949, 9.703], [5.89, 6.263, 3.83], [7.424, 8.41, 3.108], [10.242, 3.388, 10.699], [1.758, 3.295, 0.577], [1.425, 5.084, 2.933], [2.878, 2.151, 5.607], [4.663, 8.412, 9.31], [5.193, 8.42, 1.983]], "O": [[10.394, 5.564, 1.273], [7.769, 1.615, 8.483], [1.085, 0.903, 4.056], [0.038, 1.042, 0.757], [5.637, 6.198, 6.528], [9.106, 10.521, 7.799], [7.976, 4.944, 0.507], [6.72, 10.295, 9.529], [10.508, 1.447, 8.64], [3.709, 6.971, 0.183], [3.911, 4.675, 2.06], [7.099, 7.655, 8.47], [9.656, 0.938, 5.747], [3.903, 3.802, 10.095], [7.863, 1.95, 3.301], [2.85, 9.437, 0.725], [9.919, 3.765, 8.008], [8.058, 5.432, 7.436], [5.885, 9.641, 7.281]], "Si": [[4.908, 5.68, 5.043], [8.595, 8.77, 4.255], [3.592, 8.042, 1.476], [6.1, 8.963, 8.758], [4.134, 3.141, 5.909], [0.086, 2.705, 0.824], [7.657, 10.698, 10.897], [6.828, 1.383, 2.149], [4.37, 4.74, 8.758], [5.822, 7.885, 3.58], [2.626, 1.409, 4.082], [4.609, 3.434, 2.951], [3.394, 7.389, 9.668], [10.845, 2.998, 9.106], [1.486, 9.22, 10.844], [6.622, 9.46, 1.953], [2.548, 2.837, 10.147], [6.426, 10.059, 5.798], [2.378, 0.104, 9.127], [9.048, 0.676, 8.789], [10.834, 10.872, 10.963], [9.481, 10.535, 6.199], [10.347, 6.215, 5.302], [10.893, 4.669, 2.837], [5.072, 10.856, 4.088], [2.114, 6.504, 3.847], [6.636, 6.12, 7.864], [2.405, 3.935, 2.1], [10.801, 8.529, 4.922], [9.51, 4.963, 11.073], [9.599, 5.39, 8.069]], "Sr": [[9.997, 0.921, 3.25], [3.563, 8.451, 6.688], [4.996, 0.862, 7.953], [1.766, 4.86, 6.899], [4.064, 0.683, 1.17], [10.63, 8.393, 8.41], [7.679, 4.508, 2.992], [7.703, 2.314, 5.888], [6.257, 6.832, 11.113], [9.557, 7.929, 1.518], [1.418, 9.838, 2.893], [6.709, 3.13, 10.478], [0.943, 0.868, 6.547], [1.267, 5.64, 10.59]]}}, "run_times": ["melt and quench on the learned potential PET-MAD-S 1.6 (with VASP's single points, to correct its pressure), 6 runs (95 to 102 atoms): 4,320 to 7,173 s each on 4 vCPUs (AMD EPYC, Intel Xeon).", "r²SCAN+rVV10 relaxation in VASP, 6 runs (95 to 102 atoms): 177 to 601 s each on 16 vCPUs (AMD EPYC, Intel Xeon).", "r²SCAN response to a field in VASP, 4 runs (95 to 102 atoms): 883 to 1,740 s each on 16 vCPUs (AMD EPYC, Intel Xeon).", "r²SCAN+rVV10 force constants in VASP, 4 runs (95 to 102 atoms): 521 to 1,198 s each on 16 vCPUs (AMD EPYC).", "r²SCAN+rVV10 elastic constants in VASP, 6 runs (95 to 102 atoms): 597 to 1,202 s each on 16 vCPUs (AMD EPYC, Intel Xeon).", "HSE06 levels in VASP, 4 runs (95 to 102 atoms): 157 to 200 s each on 16 vCPUs (AMD EPYC).", "r²SCAN optical spectrum in VASP, 4 runs (95 to 102 atoms): 470 to 792 s each on 16 vCPUs (AMD EPYC)."]}